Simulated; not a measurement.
{"formula": "Ti4FeRu3", "space_group": "Pmmm", "property": "magnetic moments under pressure", "method": {"name": "r²SCAN, from cells of slightly less and more volume with the shape and atoms relaxed, at 0 K", "program": "dft", "known_error": "In our tests of r²SCAN on three strongly magnetic metals, the net moment's fall with pressure was within 12% of the measured one in two of them, but three times too small in YFe₂, and in 29 crystals whose d ln m/d ln V was 1 or more, another meta-GGA found no magnetic order in half, and typically differed by a factor of two in the rest."}, "notes": ["The remaining notes are on the crystal's structure and ground state.", "r²SCAN puts the magnetic metals Cr, Fe and Co too low in energy beside many of their compounds, so one that has been made can seem unstable, most of all where that element is among its competing phases.", "A non-collinear magnetic order, of which none was calculated, may be lower.", "r²SCAN can give a metal moments that are too large, or that the real one lacks, and can choose the wrong order."], "values": {"log_moment_slope_with_log_volume": 6.65, "hydrostatic_bulk_modulus_GPa": 209}, "structure": {"cell": {"a": 3.054, "b": 4.299, "c": 8.582}, "sites": [["Ti", "1a", 0, 0, 0], ["Ti", "1c", 0, 0, 0.5], ["Ti", "2r", 0, 0.5, 0.2433], ["Fe", "1f", 0.5, 0.5, 0], ["Ru", "1h", 0.5, 0.5, 0.5], ["Ru", "2s", 0.5, 0, 0.2475]], "relaxed_in": "r²SCAN", "starting_structure": "a calculated one from the Alexandria database"}, "ground_state": {"method": "r²SCAN", "program": "dft", "energy_above_hull_meV_per_atom": 11, "magnetic_order": "antiferromagnetic"}, "notes_on_the_results": {"notes": ["With 2% less and more volume (steps of 0.02 in ln V), and the shape and atoms relaxed, in the same magnetic order, the pressure changes by +4.37 and −4.01 GPa, which is a bulk modulus of 209 GPa. Each 1% of volume changes a by 0.34%, b by 0.32% and c by 0.34%.", "The integral of the spin density's size, which is 0.27 μB per atom, changes by −13.66% when squeezed and by +12.95% when stretched, so d ln m/d ln V is 6.65."]}, "run_times": {"this_property": ["r²SCAN relaxation in a fixed cell, 6 runs (16 atoms, 352 k-points, spin-polarised): from 47 s (2 steps) to 83 s (3 steps) on 16 vCPUs (AMD EPYC), summing to 6.6 min."]}}